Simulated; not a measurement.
{"series": "Kinks in the A step (close-packed, with a square microfacet) on Rh(111)", "what_changes": "the kinks' spacing", "about": "These values are gathered from the members' own records, and the series may have further members that aren't given here. A pair of members is compared in the methods that have both. The methods disagree on it if two put it in opposite orders, each by more than any stated margin, and it's otherwise too close to tell if one is within that margin. Signs are counted likewise. A percentage is null where the mean size is within the margin. Agreement between methods doesn't show that they're right.", "quantities": [{"quantity": "the kink's energy, in meV", "methods_and_checks": ["Single points in VASP on PBEsol's structures, each stretched to the method's own bulk lattice, at 0 K and with no reconstruction. The slabs are about 12.5 Å thick, with 0.3 eV of smearing. The method missed our check against ten measured kink energies: r²SCAN+rVV10 was within about 35% on Cu, Ag and Ni, up to 53% high on Pt, and far off on Pb. It was far off on TiN too, in a comparison that isn't like for like."], "members": [{"member": "6.7 Å", "r²SCAN+rVV10": 213.0, "PBEsol": 233.0, "RPBE": 180.0, "LDA": 248.0}, {"member": "9.3 Å", "note": "A numerical check moves PBEsol's 225 meV by 28 meV, so the values may be off by about as much.", "r²SCAN+rVV10": 205.0, "PBEsol": 225.0, "RPBE": 172.0, "LDA": 240.0}, {"member": "12.0 Å", "note": "A numerical check moves PBEsol's 236 meV by 25 meV, so the values may be off by about as much.", "r²SCAN+rVV10": 217.0, "PBEsol": 236.0, "RPBE": 181.0, "LDA": 251.0}], "agreement": {"margin": 15.0, "all methods": {"on_each_member's_sign": {"agree": 3, "disagree": 0}, "on_each_pair's_order": {"agree": 0, "disagree": 0, "too_close_to_tell": 3}}, "PBEsol against r²SCAN+rVV10": {"on_each_member's_sign": {"agree": 3, "disagree": 0}, "on_each_pair's_order": {"agree": 0, "disagree": 0, "too_close_to_tell": 3}, "mean_difference": 19.7, "mean_absolute_difference_as_percent_of_the_mean_size": 9.3, "mean_absolute_difference_in_changes_between_members_as_percent_of_their_mean_size": null}, "RPBE against r²SCAN+rVV10": {"on_each_member's_sign": {"agree": 3, "disagree": 0}, "on_each_pair's_order": {"agree": 0, "disagree": 0, "too_close_to_tell": 3}, "mean_difference": -34.0, "mean_absolute_difference_as_percent_of_the_mean_size": 16.1, "mean_absolute_difference_in_changes_between_members_as_percent_of_their_mean_size": null}, "LDA against r²SCAN+rVV10": {"on_each_member's_sign": {"agree": 3, "disagree": 0}, "on_each_pair's_order": {"agree": 0, "disagree": 0, "too_close_to_tell": 3}, "mean_difference": 34.7, "mean_absolute_difference_as_percent_of_the_mean_size": 16.4, "mean_absolute_difference_in_changes_between_members_as_percent_of_their_mean_size": null}}}]}